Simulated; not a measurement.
{"formula": "Y2C3", "space_group": "I-43d", "property": "shifts of the vibrations at Γ with pressure", "method": {"name": "harmonic modes at Γ, from force constants by perturbation theory in r²SCAN, in cells with 2% less and more volume, with the shape and atoms relaxed", "program": "The DFT code, with our own scripts for the modes and their slopes", "known_error": "In our only test on a metal, Sb, the slope was nearly twice the measured one, while in 14 insulators without moments, half of 62 measured slopes, all under 10 cm⁻¹ per GPa, were met within 0.4."}, "notes": ["A Grüneisen parameter is −d ln ν/d ln V, and a slope is that times the frequency over the bulk modulus, both at zero pressure and 0 K.", "A line whose frequency is imaginary or zero is given no shift.", "In our tests, two codes' Grüneisen parameters differed by up to 0.15 for lines above 170 cm⁻¹, and mostly by up to 0.4 for those from 90 to 150, and none under 90 was compared. For a line near 90 cm⁻¹ that pressure softens fast, they were −5.9 and −4.4.", "A negative frequency is an imaginary one.", "The k-points can move a metal's low modes far: in our tests a denser mesh raised one by half in one metal, and made a large imaginary one real in another."], "caution": "Some of these results are doubtful; see the notes after them.", "structure": {"cell": {"a": 8.243}, "sites": [["Y", "16c", 0.0501, 0.0501, 0.0501], ["C", "24d", 0.2944, 0, 0.25]], "relaxed_in": "r²SCAN", "starting_structure": "a calculated one from the Materials Project"}, "values": {"highest_mode_slope_cm-1_per_GPa": null, "highest_mode_gruneisen_parameter": null, "least_gruneisen_parameter_of_modes_from_50_cm-1": null, "modes": [{"frequency_cm-1": -101, "symmetry": "T1", "allowed_in": "neither Raman nor infrared", "gruneisen_parameter": null, "slope_cm-1_per_GPa": null, "kinetic_energy_and_motion": "C 69%, Y 31%; stretches Y–C"}, {"frequency_cm-1": -87, "symmetry": "T2", "allowed_in": "Raman and infrared", "gruneisen_parameter": null, "slope_cm-1_per_GPa": null, "kinetic_energy_and_motion": "C 83%, Y 17%; stretches Y–C"}, {"frequency_cm-1": 144, "symmetry": "T2", "allowed_in": "Raman and infrared", "gruneisen_parameter": null, "slope_cm-1_per_GPa": null, "kinetic_energy_and_motion": "Y 81%, C 19%"}, {"frequency_cm-1": 154, "symmetry": "T1", "allowed_in": "neither Raman nor infrared", "gruneisen_parameter": null, "slope_cm-1_per_GPa": null, "kinetic_energy_and_motion": "Y 97%"}, {"frequency_cm-1": 161, "symmetry": "T2", "allowed_in": "Raman and infrared", "gruneisen_parameter": null, "slope_cm-1_per_GPa": null, "kinetic_energy_and_motion": "C 67%, Y 33%; stretches Y–C"}, {"frequency_cm-1": 165, "symmetry": "E", "allowed_in": "Raman", "gruneisen_parameter": null, "slope_cm-1_per_GPa": null, "kinetic_energy_and_motion": "Y 99%"}, {"frequency_cm-1": 171, "symmetry": "T1", "allowed_in": "neither Raman nor infrared", "gruneisen_parameter": null, "slope_cm-1_per_GPa": null, "kinetic_energy_and_motion": "Y 94%"}, {"frequency_cm-1": 177, "symmetry": "A1", "allowed_in": "Raman", "gruneisen_parameter": null, "slope_cm-1_per_GPa": null, "kinetic_energy_and_motion": "Y 100%"}, {"frequency_cm-1": 179, "symmetry": "E", "allowed_in": "Raman", "gruneisen_parameter": null, "slope_cm-1_per_GPa": null, "kinetic_energy_and_motion": "Y 98%"}, {"frequency_cm-1": 186, "symmetry": "T2", "allowed_in": "Raman and infrared", "gruneisen_parameter": null, "slope_cm-1_per_GPa": null, "kinetic_energy_and_motion": "Y 71%, C 29%"}, {"frequency_cm-1": 198, "symmetry": "T1", "allowed_in": "neither Raman nor infrared", "gruneisen_parameter": null, "slope_cm-1_per_GPa": null, "kinetic_energy_and_motion": "Y 65%, C 35%"}, {"frequency_cm-1": 214, "symmetry": "A2", "allowed_in": "neither Raman nor infrared", "gruneisen_parameter": null, "slope_cm-1_per_GPa": null, "kinetic_energy_and_motion": "Y 97%"}, {"frequency_cm-1": 274, "symmetry": "T1", "allowed_in": "neither Raman nor infrared", "gruneisen_parameter": null, "slope_cm-1_per_GPa": null, "kinetic_energy_and_motion": "C 92%; stretches Y–C"}, {"frequency_cm-1": 309, "symmetry": "A2", "allowed_in": "neither Raman nor infrared", "gruneisen_parameter": null, "slope_cm-1_per_GPa": null, "kinetic_energy_and_motion": "C 97%; shifts C₂ groups"}, {"frequency_cm-1": 343, "symmetry": "E", "allowed_in": "Raman", "gruneisen_parameter": null, "slope_cm-1_per_GPa": null, "kinetic_energy_and_motion": "C 97%; shifts C₂ groups"}, {"frequency_cm-1": 361, "symmetry": "T2", "allowed_in": "Raman and infrared", "gruneisen_parameter": null, "slope_cm-1_per_GPa": null, "kinetic_energy_and_motion": "C 90%; shifts C₂ groups"}, {"frequency_cm-1": 449, "symmetry": "T2", "allowed_in": "Raman and infrared", "gruneisen_parameter": null, "slope_cm-1_per_GPa": null, "kinetic_energy_and_motion": "C 98%; stretches Y–C"}, {"frequency_cm-1": 455, "symmetry": "T1", "allowed_in": "neither Raman nor infrared", "gruneisen_parameter": null, "slope_cm-1_per_GPa": null, "kinetic_energy_and_motion": "C 98%; stretches Y–C"}, {"frequency_cm-1": 501, "symmetry": "T1", "allowed_in": "neither Raman nor infrared", "gruneisen_parameter": null, "slope_cm-1_per_GPa": null, "kinetic_energy_and_motion": "C 98%; shifts C₂ groups"}, {"frequency_cm-1": 515, "symmetry": "T2", "allowed_in": "Raman and infrared", "gruneisen_parameter": null, "slope_cm-1_per_GPa": null, "kinetic_energy_and_motion": "C 98%; stretches Y–C"}, {"frequency_cm-1": 1349, "symmetry": "E", "allowed_in": "Raman", "gruneisen_parameter": null, "slope_cm-1_per_GPa": null, "kinetic_energy_and_motion": "C 100%; stretches C–C"}, {"frequency_cm-1": 1359, "symmetry": "T1", "allowed_in": "neither Raman nor infrared", "gruneisen_parameter": null, "slope_cm-1_per_GPa": null, "kinetic_energy_and_motion": "C 100%; stretches C–C"}, {"frequency_cm-1": 1454, "symmetry": "A1", "allowed_in": "Raman", "gruneisen_parameter": null, "slope_cm-1_per_GPa": null, "kinetic_energy_and_motion": "C 100%; stretches C–C"}], "bulk_modulus_GPa": 124}, "ground_state": {"method": "r²SCAN", "program": "dft", "energy_above_hull_meV_per_atom": 70, "magnetic_order": "none"}, "notes_on_the_results": {"notes": ["If it's really a metal, free electrons largely hide the infrared lines.", "An imaginary frequency means that in r²SCAN the crystal would distort along that vibration. Moving the atoms along the vibration at 101i cm⁻¹ would lower the space group to I-4, R3 or Cc, or further, depending on how its components are combined.", "No shift counts as a value, since the structure is unstable as calculated.", "Its harmonic spectrum, by frozen waves, has a mode of 93i cm⁻¹ at Γ, so the crystal may distort at 0 K, and all of this is for the undistorted structure."]}, "run_times": {"this_property": ["r²SCAN relaxation in a fixed cell, 3 runs (20 atoms, 7×7×7 k-mesh): from 10 s (1 step) to 18 s (4 steps) on 16 vCPUs (AMD EPYC), summing to 44 s.", "r²SCAN DFPT Γ-point phonons with their ground state, 3 runs (20 atoms, 7×7×7 k-mesh): 11 to 13 min each on 16 vCPUs (AMD EPYC), summing to 34 min.", "Together these used 9.4 vCPU-hours."]}}